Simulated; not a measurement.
{"material": "Co(0001) on TaN(10−11) (ε-TaN structure)", "family": "metal films on ceramics with which they would react", "design": {"metal": "Co(0001)", "substrate": "epsilon-TaN(10-11)"}, "interface": "Co(0001) on TaN(10−11) (ε-TaN structure)", "metal_structure": "hcp", "model": "A clean film on a clean face, at 0 K. It is strained to a common cell with at least six of its atoms to a layer, and never to a smaller one or a multiple of that, even where the two lattices match, so it usually meets the face at many different sites. The work of adhesion is the work to part them, or twice the metal's surface energy if that is less. The contact angle follows from it by the Young–Dupré equation.", "method": "r²SCAN+rVV10 with PAW at 450 eV, in the DFT code. The learned potential PET-MAD searched for the face's reconstruction and the film's placing, and DFT relaxed the lowest that it found, with the ceramic's lower half held and the film's outer layers rigid. There is no dipole correction. Each material's crystal and surface energy, and an insulator's band edges, were calculated once beforehand, and aren't among this design's timed runs.", "check_against_measurements": {"summary": "This method failed its check. On 45 pairs that would react, changes in the work of adhesion were 1.3 J/m² from those of liquid drops, mostly read at second hand, where 0.45 was allowed and predicting none gives 0.94. Under half of the large changes had the right sign. The drops' works were divided by 0.78, for temperature. A real drop lies on the products of its reaction, while this film lies on the unreacted crystal. The angle was not scored, and the height and any barrier are unchecked.", "properties": {}}, "warnings": ["The pair was screened for reactions by a potential with no spin, which can miss this metal's."], "work_of_adhesion_J_per_m2": 3.55, "work_to_part_J_per_m2": 3.55, "work_to_part_before_sides_relax_J_per_m2": 4.11, "work_to_part_by_PET_MAD_J_per_m2": 3.72, "given_back_as_sides_relax_J_per_m2": {"film": 0.33, "ceramic": 0.23}, "contact_angle_degrees": 67, "metal_surface_energy_J_per_m2": 2.55, "ceramic_surface_energy_mean_of_both_faces_J_per_m2": 2.94, "first_layer_above_highest_ceramic_atom_angstrom": 1.53, "first_layer_to_nearest_ceramic_atom": {"Co–N": {"least_angstrom": 1.9, "mean_angstrom": 2.52, "film_atoms": 16, "film_atoms_near_the_least": 6, "near_means_within_angstrom": 0.35}, "Co–Ta": {"least_angstrom": 2.44, "mean_angstrom": 2.68, "film_atoms": 16, "film_atoms_near_the_least": 12, "near_means_within_angstrom": 0.35}}, "in_the_top_angstrom_of_a_cell_of_the_bare_face": "2 N and 2 Ta", "area_angstrom2": 83.3, "film_principal_strains": [0.0527, -0.0599], "angle_as_laid_between_film_shortest_in_plane_bond_and_face_shortest_repeat_degrees": 0.0, "k_mesh": [5, 2, 1], "crystals": ["TaN is indexed in P-62m, with a = 5.189 Å, c = 2.904 Å, as DFT relaxed it. It started from the Crystallography Open Database's entry 2106407, which PET-MAD relaxed first."], "structure_relaxed_by_PET_MAD": {"cell_angstrom": [[-2.264, 4.669, 0.0], [-15.575, -4.669, 0.0], [0.0, 0.0, 27.441]], "elements": ["N", "N", "N", "Ta", "Ta", "Ta", "Ta", "Ta", "Ta", "N", "N", "N", "Ta", "Ta", "Ta", "N", "N", "N", "N", "N", "N", "Ta", "Ta", "Ta", "Ta", "Ta", "Ta", "N", "N", "N", "Ta", "Ta", "Ta", "N", "N", "N", "N", "N", "N", "Ta", "Ta", "Ta", "Ta", "Ta", "Ta", "N", "N", "N", "Ta", "Ta", "Ta", "N", "N", "N", "N", "N", "N", "Ta", "Ta", "Ta", "Ta", "Ta", "Ta", "N", "N", "N", "Ta", "Ta", "Ta", "N", "N", "N", "Co", "Co", "Co", "Co", "Co", "Co", "Co", "Co", "Co", "Co", "Co", "Co", "Co", "Co", "Co", "Co", "Co", "Co", "Co", "Co", "Co", "Co", "Co", "Co", "Co", "Co", "Co", "Co", "Co", "Co", "Co", "Co", "Co", "Co", "Co", "Co", "Co", "Co", "Co", "Co", "Co", "Co", "Co", "Co", "Co", "Co", "Co", "Co", "Co", "Co", "Co", "Co", "Co", "Co", "Co", "Co", "Co", "Co", "Co", "Co", "Co", "Co", "Co", "Co"], "positions_angstrom": [[-6.091, 1.719, 5.5], [-12.038, 1.719, 5.5], [-15.72, -2.95, 5.5], [-2.03, 1.857, 6.058], [-7.976, 1.857, 6.058], [-11.659, -2.812, 6.058], [-5.187, 3.248, 6.386], [-8.869, -1.421, 6.386], [-14.816, -1.421, 6.386], [-3.667, 0.445, 6.328], [-9.614, 0.445, 6.328], [-15.56, 0.445, 6.328], [-5.731, 0.069, 6.712], [-11.678, 0.069, 6.712], [-15.36, -4.6, 6.712], [-3.363, 3.021, 7.314], [-7.045, -1.648, 7.314], [-12.992, -1.648, 7.314], [-1.449, 1.048, 7.854], [-7.396, 1.048, 7.854], [-13.342, 1.048, 7.854], [-3.547, 1.164, 8.384], [-9.494, 1.164, 8.384], [-13.176, -3.505, 8.384], [-6.516, 2.621, 8.793], [-10.199, -2.048, 8.793], [-16.145, -2.048, 8.793], [-5.149, -0.227, 8.791], [-11.096, -0.227, 8.791], [-17.042, -0.227, 8.791], [-3.542, 4.046, 9.193], [-7.224, -0.623, 9.193], [-13.171, -0.623, 9.193], [-4.741, 2.336, 9.752], [-8.424, -2.334, 9.752], [-14.37, -2.334, 9.752], [-2.868, 0.372, 10.292], [-8.812, 0.365, 10.296], [-14.76, 0.385, 10.292], [-4.959, 0.475, 10.842], [-10.897, 0.474, 10.852], [-14.604, -4.182, 10.849], [-2.001, 1.925, 11.263], [-7.923, 1.905, 11.254], [-11.608, -2.747, 11.263], [-2.876, 3.742, 11.27], [-6.544, -0.953, 11.23], [-12.492, -0.934, 11.255], [-4.96, 3.369, 11.655], [-8.633, -1.313, 11.655], [-14.602, -1.287, 11.635], [-6.148, 1.64, 12.187], [-12.088, 1.638, 12.199], [-15.804, -3.006, 12.194], [-4.289, -0.29, 12.743], [-10.217, -0.297, 12.782], [-16.196, -0.251, 12.729], [-2.74, 4.475, 13.348], [-6.406, -0.27, 13.28], [-12.329, -0.243, 13.318], [-3.412, 1.286, 13.764], [-9.279, 1.241, 13.807], [-13.059, -3.372, 13.785], [-4.311, 3.084, 13.739], [-7.945, -1.634, 13.706], [-13.963, -1.558, 13.654], [-6.389, 2.713, 14.054], [-10.073, -1.999, 14.088], [-16.047, -1.929, 14.046], [-1.589, 1.083, 14.592], [-7.362, 0.979, 14.581], [-13.477, 0.968, 14.531], [-21.224, 4.795, 16.1], [-20.05, 2.394, 16.002], [-21.418, 0.362, 16.092], [-22.475, 2.787, 15.856], [-23.78, 0.635, 15.897], [-25.105, -1.468, 15.641], [-25.019, 3.154, 16.234], [-26.158, 1.033, 16.166], [-27.344, -1.04, 16.228], [-28.508, 1.13, 16.006], [-29.648, -0.95, 15.978], [-30.945, -2.9, 16.254], [-30.843, 1.482, 16.231], [-31.949, -0.667, 15.408], [-33.226, -2.477, 16.328], [-34.433, -0.172, 15.928], [-19.06, 1.502, 18.059], [-20.146, 3.808, 17.962], [-21.421, 1.844, 17.977], [-22.542, 4.103, 17.976], [-23.79, 2.072, 17.959], [-25.018, -0.02, 17.97], [-22.678, -0.141, 18.038], [-26.196, 2.423, 18.05], [-27.398, 0.402, 18.062], [-28.518, 2.61, 17.972], [-29.738, 0.566, 18.021], [-31.064, -1.356, 17.946], [-28.653, -1.682, 18.06], [-32.109, 0.876, 18.066], [-33.399, -1.035, 18.03], [-32.206, -3.524, 18.079], [-21.287, 4.745, 19.937], [-20.155, 2.41, 19.937], [-21.395, 0.368, 19.937], [-22.527, 2.702, 19.937], [-23.766, 0.659, 19.937], [-25.006, -1.383, 19.937], [-24.898, 2.994, 19.937], [-26.138, 0.951, 19.937], [-27.377, -1.092, 19.937], [-28.509, 1.243, 19.937], [-29.749, -0.8, 19.937], [-30.988, -2.842, 19.937], [-30.881, 1.535, 19.937], [-32.12, -0.508, 19.937], [-33.359, -2.551, 19.937], [-34.491, -0.216, 19.937], [-18.988, 1.535, 21.941], [-20.12, 3.869, 21.941], [-21.359, 1.827, 21.941], [-22.491, 4.161, 21.941], [-23.73, 2.118, 21.941], [-24.97, 0.076, 21.941], [-22.598, -0.216, 21.941], [-26.102, 2.41, 21.941], [-27.341, 0.368, 21.941], [-28.473, 2.702, 21.941], [-29.713, 0.659, 21.941], [-30.952, -1.383, 21.941], [-28.581, -1.675, 21.941], [-32.084, 0.951, 21.941], [-33.324, -1.092, 21.941], [-32.192, -3.426, 21.941]]}, "structure_relaxed_by_DFT": {"cell_angstrom": [[-2.264, 4.669, 0.0], [-15.575, -4.669, 0.0], [0.0, 0.0, 27.441]], "elements": ["N", "N", "N", "Ta", "Ta", "Ta", "Ta", "Ta", "Ta", "N", "N", "N", "Ta", "Ta", "Ta", "N", "N", "N", "N", "N", "N", "Ta", "Ta", "Ta", "Ta", "Ta", "Ta", "N", "N", "N", "Ta", "Ta", "Ta", "N", "N", "N", "N", "N", "N", "Ta", "Ta", "Ta", "Ta", "Ta", "Ta", "N", "N", "N", "Ta", "Ta", "Ta", "N", "N", "N", "N", "N", "N", "Ta", "Ta", "Ta", "Ta", "Ta", "Ta", "N", "N", "N", "Ta", "Ta", "Ta", "N", "N", "N", "Co", "Co", "Co", "Co", "Co", "Co", "Co", "Co", "Co", "Co", "Co", "Co", "Co", "Co", "Co", "Co", "Co", "Co", "Co", "Co", "Co", "Co", "Co", "Co", "Co", "Co", "Co", "Co", "Co", "Co", "Co", "Co", "Co", "Co", "Co", "Co", "Co", "Co", "Co", "Co", "Co", "Co", "Co", "Co", "Co", "Co", "Co", "Co", "Co", "Co", "Co", "Co", "Co", "Co", "Co", "Co", "Co", "Co", "Co", "Co", "Co", "Co", "Co", "Co"], "positions_angstrom": [[-6.091, 1.719, 5.5], [-12.038, 1.719, 5.5], [-15.72, -2.95, 5.5], [-2.03, 1.857, 6.058], [-7.976, 1.857, 6.058], [-11.659, -2.812, 6.058], [-5.187, 3.248, 6.386], [-8.869, -1.421, 6.386], [-14.816, -1.421, 6.386], [-3.667, 0.445, 6.328], [-9.614, 0.445, 6.328], [-15.56, 0.445, 6.328], [-5.731, 0.069, 6.712], [-11.678, 0.069, 6.712], [-15.36, -4.6, 6.712], [-3.363, 3.021, 7.314], [-7.045, -1.648, 7.314], [-12.992, -1.648, 7.314], [-1.449, 1.048, 7.854], [-7.396, 1.048, 7.854], [-13.342, 1.048, 7.854], [-3.547, 1.164, 8.384], [-9.494, 1.164, 8.384], [-13.176, -3.505, 8.384], [-6.516, 2.621, 8.793], [-10.199, -2.048, 8.793], [-16.145, -2.048, 8.793], [-5.149, -0.227, 8.791], [-11.096, -0.227, 8.791], [-17.042, -0.227, 8.791], [-3.542, 4.046, 9.193], [-7.224, -0.623, 9.193], [-13.171, -0.623, 9.193], [-4.741, 2.336, 9.752], [-8.424, -2.334, 9.752], [-14.37, -2.334, 9.752], [-2.872, 0.365, 10.276], [-8.82, 0.355, 10.28], [-14.768, 0.37, 10.279], [-4.959, 0.477, 10.824], [-10.904, 0.473, 10.845], [-14.602, -4.191, 10.838], [-1.995, 1.922, 11.239], [-7.93, 1.909, 11.226], [-11.617, -2.746, 11.245], [-2.884, 3.749, 11.238], [-6.559, -0.936, 11.201], [-12.507, -0.919, 11.244], [-4.967, 3.363, 11.637], [-8.648, -1.317, 11.646], [-14.607, -1.295, 11.633], [-6.148, 1.642, 12.166], [-12.099, 1.635, 12.189], [-15.796, -3.029, 12.175], [-4.292, -0.294, 12.709], [-10.223, -0.301, 12.758], [-16.2, -0.29, 12.721], [-2.754, 4.445, 13.316], [-6.416, -0.259, 13.238], [-12.344, -0.232, 13.316], [-3.42, 1.282, 13.718], [-9.282, 1.261, 13.733], [-13.059, -3.381, 13.707], [-4.316, 3.073, 13.642], [-7.952, -1.624, 13.645], [-13.955, -1.575, 13.619], [-6.39, 2.712, 14.053], [-10.072, -2.006, 14.08], [-16.031, -1.986, 14.041], [-1.607, 1.014, 14.579], [-7.4, 0.984, 14.482], [-13.497, 0.999, 14.519], [-21.035, 4.732, 16.184], [-19.921, 2.353, 16.069], [-21.228, 0.268, 16.14], [-22.378, 2.66, 16.032], [-23.582, 0.566, 15.844], [-24.877, -1.505, 15.762], [-24.834, 3.031, 16.401], [-25.978, 0.877, 16.232], [-27.16, -1.157, 16.312], [-28.347, 1.095, 16.116], [-29.517, -0.952, 16.117], [-30.714, -3.008, 16.267], [-30.649, 1.366, 16.312], [-31.843, -0.695, 15.542], [-33.008, -2.574, 16.349], [-34.287, -0.266, 16.089], [-19.406, 1.164, 18.178], [-20.546, 3.507, 18.166], [-21.758, 1.472, 18.136], [-22.902, 3.78, 18.156], [-24.127, 1.705, 18.157], [-25.36, -0.346, 18.134], [-23.013, -0.527, 18.29], [-26.522, 2.079, 18.169], [-27.734, 0.01, 18.228], [-28.891, 2.284, 18.194], [-30.1, 0.242, 18.251], [-31.384, -1.708, 18.084], [-29.01, -2.059, 18.209], [-32.465, 0.511, 18.198], [-33.775, -1.454, 18.198], [-32.577, -3.816, 18.254], [-21.043, 4.682, 20.224], [-19.911, 2.348, 20.224], [-21.15, 0.305, 20.224], [-22.282, 2.64, 20.224], [-23.522, 0.597, 20.224], [-24.761, -1.446, 20.224], [-24.654, 2.932, 20.224], [-25.893, 0.889, 20.224], [-27.132, -1.154, 20.224], [-28.264, 1.181, 20.224], [-29.504, -0.862, 20.224], [-30.743, -2.905, 20.224], [-30.636, 1.472, 20.224], [-31.875, -0.57, 20.224], [-33.115, -2.613, 20.224], [-34.247, -0.278, 20.224], [-18.743, 1.472, 22.227], [-19.875, 3.807, 22.227], [-21.114, 1.764, 22.227], [-22.246, 4.099, 22.227], [-23.486, 2.056, 22.227], [-24.725, 0.013, 22.227], [-22.354, -0.278, 22.227], [-25.857, 2.348, 22.227], [-27.097, 0.305, 22.227], [-28.229, 2.64, 22.227], [-29.468, 0.597, 22.227], [-30.707, -1.446, 22.227], [-28.336, -1.738, 22.227], [-31.839, 0.889, 22.227], [-33.079, -1.154, 22.227], [-31.947, -3.488, 22.227]]}, "notes_on_the_results": {"warnings": ["By PET-MAD's energies of known phases, these two would react, by 0.04 eV an atom. This is their contact before any new phase has grown."]}, "run_times": ["search of a film's placings with PET-MAD (136 atoms): 201 s on 16 vCPUs (AMD EPYC).", "r²SCAN+rVV10 relaxation of a slab (136 atoms): 2,158 s on 60 vCPUs (Intel Xeon).", "r²SCAN+rVV10 relaxation of a slab, 6 runs (64 to 72 atoms): 67 to 5,066 s each on 16 vCPUs (AMD EPYC, Intel Xeon)."]}